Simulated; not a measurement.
{"formula": "V6SnGe", "space_group": "Pm-3", "property": "relaxed structure and formation energy", "method": {"name": "r²SCAN", "program": "dft", "known_error": "On magnetic metals in our tests, it missed measured formation enthalpies by 0.08 eV per atom and volumes by 2% on average. Its competing phases and elements may have used any of our builds. Put on one zero, their energies agreed within 0.13 meV per atom in nine of ten, but about one magnetic run in fifty ended in another state."}, "notes": ["A learned potential took the relaxation's first steps, and DFT finished it. No distortion of lower symmetry was looked for, except any that an order of spins or orbitals brings, so the crystal may be unstable against one.", "The values with spin–orbit coupling rest on a further run, with no atom moved and the spins started along c. All the others leave it out.", "The hull is built from a list of measured and predicted phases of these elements, in the same method. Most of those were relaxed by a learned potential and then loosely by DFT, which in a few left the potential's cell as it was.", "In our tests the cohesive energies of 22 transition metals missed by 0.4 eV per atom on average, and a compound carries its elements' errors in proportion.", "The states at the Fermi level are averaged over about 0.1 eV.", "The formation energy is relative to bcc V, grey Sn and diamond Ge.", "Our list of phases has no other structure of this formula, so none was compared.", "r²SCAN puts grey tin, the reference for Sn, about 0.1 eV per atom too far below white tin, the metal (against the real difference in Mehl et al., arXiv:2010.07168). So a metal's formation energy can be about 0.1 eV too high for each Sn atom, as our fit to measured intermetallics also finds, with a wide scatter. That changes its energy above the hull only where elemental Sn is a competing phase."], "caution": "Some of these results are doubtful; see the notes after them.", "structure": {"cell": {"a": 4.844}, "sites": [["V", "6f", 0.262, 0, 0.5], ["Sn", "1a", 0, 0, 0], ["Ge", "1b", 0.5, 0.5, 0.5]], "relaxed_in": "r²SCAN", "before_relaxation": {"source": "a calculated one from the Open Quantum Materials Database", "space_group": "Pm-3", "cell": {"a": 4.847}, "sites": [["V", "6f", 0.2672, 0, 0.5], ["Sn", "1a", 0, 0, 0], ["Ge", "1b", 0.5, 0.5, 0.5]]}}, "values": {"formation_energy_eV_per_atom": -0.226, "energy_above_hull_meV_per_atom": 40, "cohesive_energy_eV_per_atom": 4.62, "band_gap_eV": 0.0, "states_at_fermi_level_per_eV_per_atom": 1.3, "unenhanced_sommerfeld_coefficient_mJ_per_K2_per_mol_of_atoms": 3.07, "density_g_per_cm3": 7.26, "volume_Å3_per_atom": 14.21, "magnetic_order": "ferrimagnetic", "kind_of_order_is_decided_in_this_method": true, "net_moment_μB_per_formula_unit": 0.85, "formation_energy_with_spin_orbit_eV_per_atom": -0.226, "band_gap_with_spin_orbit_eV": 0.0, "states_at_fermi_level_with_spin_orbit_per_eV_per_atom": 1.3, "dimensions_of_bonding": 3, "is_polar": false, "nearest_neighbours_Å": {"V–V": 2.31, "V–Ge": 2.68, "V–Sn": 2.73}, "neighbours": {"V": "10 V (1 at 2.31, 1 at 2.54 and 8 at 2.97 Å), 2 Ge at 2.68 Å and 2 Sn at 2.73 Å", "Sn": "12 V at 2.73 Å [icosahedron]", "Ge": "12 V at 2.68 Å [distorted icosahedron]"}, "lowest_mixture_of_other_formulas": [{"formula": "V3Ge", "space_group": "Pm-3n", "share_of_atoms": 0.5, "formation_energy_eV_per_atom": -0.384, "structure_is_from": "the Materials Project"}, {"formula": "V3Sn", "space_group": "Pm-3n", "share_of_atoms": 0.5, "formation_energy_eV_per_atom": -0.147, "structure_is_from": "the Materials Project"}], "energy_above_that_mixture_meV_per_atom": 40}, "notes_on_the_results": {"notes": ["The relaxed crystal is itself among the listed phases, one built by analogy with a form of V₆GeSi.", "DFT often gives a metal weak moments that the real one lacks, so this one's may not be real.", "In its magnetic order, a distortion strains the crystal by up to 0.3% and shifts atoms by up to 0.02 Å, which is averaged out in the structure that is given."]}, "run_times": {"relaxation_and_ground_state": ["The learned potential PET-OMat, first guess at the structure, which DFT may not use (8 atoms): 8 s on 4 vCPUs (AMD EPYC).", "r²SCAN single point, 11 runs (8 atoms): from 7 s (432 k-points, light settings) to 54 s (432 k-points, spin-polarised, light settings) on 4 vCPUs (AMD EPYC), summing to 4.0 min.", "r²SCAN single point, 6 runs (spin-polarised): from 10 s (16 atoms, 6×6×6 k-mesh, light settings) to 37 s (16 atoms, 432 k-points) on 16 vCPUs (AMD EPYC), summing to 1.9 min.", "r²SCAN relaxation, 3 runs (spin-polarised): from 7 s (8 atoms, 432 k-points, 5 steps) to 68 s (16 atoms, 160 k-points, 9 steps) on 16 vCPUs (AMD EPYC), summing to 84 s.", "r²SCAN single point with band energies (16 atoms, 432 k-points, bands at 171 k-points, spin-polarised): 67 s on 16 vCPUs (AMD EPYC).", "r²SCAN single point with density of states (16 atoms, 90 k-points, 720-point k-mesh for the density of states, spin-polarised): 26 s on 16 vCPUs (AMD EPYC).", "r²SCAN+SOC single point with density of states (16 atoms, 90 k-points, 720-point k-mesh for the density of states): 99 s on 16 vCPUs (AMD EPYC).", "Together these used 2.0 vCPU-hours."]}}